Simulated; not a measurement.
{"formula": "Mg5Ni2Ga12", "space_group": "Cmmm", "property": "Bader charges", "method": {"name": "r²SCAN, with Bader's analysis of the density", "program": "our DFT code", "known_error": "In our tests on over 100 crystals, our DFT code's and VASP's mean charges of an element differed by 0.01 e in the median, and by about 0.3 e at most, in perchlorates, where our DFT code's match a calculation with all the electrons."}, "notes": ["Sites are numbered by element in the order of the structure's list, and are given only where an element's atoms differ by 0.05 e or more.", "A Bader charge is not an oxidation state: in a salt it's usually smaller, and in an alloy it also counts how the atoms share the space.", "Our own script averages the atoms' charges, and gives any maximum of the density on a bond between two like atoms of a non-metal or metalloid to those atoms.", "Electrons between the atoms, as in an electride, count as an atom's unless the density has a maximum there."], "structure": {"cell": {"a": 8.428, "b": 12.475, "c": 6.053}, "sites": [["Mg", "2a", 0, 0, 0], ["Mg", "4i", 0, 0.2661, 0], ["Mg", "4j", 0, 0.3214, 0.5], ["Ni", "4h", 0.2697, 0, 0.5], ["Ga", "4j", 0, 0.101, 0.5], ["Ga", "4l", 0, 0.5, 0.2132], ["Ga", "16r", 0.2335, 0.1421, 0.221]], "relaxed_in": "r²SCAN", "starting_structure": "a calculated one from the Alexandria database"}, "values": {"mean_charges_e": {"Mg": 1.57, "Ni": -0.54, "Ga": -0.56}, "charges_of_unlike_sites_e": {"Ga1": -0.4, "Ga2": -0.26, "Ga3": -0.68}, "mean_basin_volumes_Å3": {"Mg": 6.4, "Ni": 14.7, "Ga": 21.4}}, "ground_state": {"method": "r²SCAN", "program": "our DFT code", "energy_above_hull_meV_per_atom": 62, "magnetic_order": "none"}, "notes_on_the_results": {"notes": ["The remaining notes are on the crystal's structure and ground state.", "The crystal's relaxation began in space group C2/m with 19 atoms in the primitive cell, and ended within 0.03 Å of the higher symmetry of space group Cmmm."]}, "run_times": {"this_property": ["Our DFT code, r²SCAN single point with Bader charges (19 atoms, 256 k-points): 34 s on 16 vCPUs (Intel Xeon)."]}}